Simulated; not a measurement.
{"formula": "BaCaSiS4", "space_group": "P2_1/m", "property": "band gap under pressure", "method": {"name": "r²SCAN+rVV10, from cells of slightly less and more volume with the shape and atoms relaxed, at 0 K", "program": "dft", "known_error": "In our tests of r²SCAN on nine mostly stiff crystals without moments, the gap's dE/d ln V was on average 1.0 eV from the measured one and its dE/dP 7 meV per GPa, though a soft crystal's error per GPa can be many times that."}, "notes": ["The remaining notes are on the crystal's structure and ground state.", "The gap in r²SCAN+rVV10 is typically 20 to 30% too narrow, by our tests."], "caution": "Some of these results are doubtful; see the notes after them.", "values": {"gap_slope_with_pressure_meV_per_GPa": -33.2, "gap_slope_with_log_volume_eV": 1.36, "least_direct_gap_slope_with_log_volume_eV": null, "hydrostatic_bulk_modulus_GPa": 40.8}, "structure": {"cell": {"a": 6.485, "b": 6.642, "c": 8.358, "beta": 108.11}, "sites": [["Ba", "2e", 0.2291, 0.25, 0.43], ["Ca", "2e", 0.2722, 0.25, 0.9484], ["Si", "2e", 0.7169, 0.25, 0.8149], ["S", "2e", 0.9057, 0.25, 0.6468], ["S", "2e", 0.909, 0.25, 0.0683], ["S", "4f", 0.4973, 0.5001, 0.2345]], "relaxed_in": "r²SCAN+rVV10", "starting_structure": "a calculated one from the Alexandria database"}, "ground_state": {"method": "r²SCAN+rVV10", "program": "dft", "energy_above_hull_meV_per_atom": 0, "band_gap_eV": 2.99, "magnetic_order": "none"}, "notes_on_the_results": {"notes": ["With 2% less and more volume (steps of 0.02 in ln V), and the shape and atoms relaxed, the pressure changes by +0.86 and −0.78 GPa, which is a bulk modulus of 40.8 GPa. Each 1% of volume changes a by 0.39%, b by 0.39% and c by 0.18%, and the angles too.", "The r²SCAN+rVV10 gap changes by −30 meV when squeezed and by +24 meV when stretched, so dE/d ln V is 1.36 eV and dE/dP is −33.2 meV per GPa.", "The least direct gap changes by −48 meV when squeezed and by +19 meV when stretched. Those make no single slope. The squeezed side alone gives a dE/d ln V of 2.41 eV and the stretched side 0.93, and neither counts as a result.", "In this method a strain lowers the structure's energy, so it is mechanically unstable, and these results are for it with its symmetry kept."]}, "run_times": {"this_property": ["r²SCAN+rVV10 relaxation in a fixed cell, 7 runs (14 atoms, 120 k-points): from 14 s (3 steps) to 24 s (5 steps) on 16 vCPUs (AMD EPYC), summing to 2.2 min.", "r²SCAN+rVV10 single point with band energies, 3 runs (14 atoms, bands at 50 k-points): from 9 s (24 k-points) to 10 s (30 k-points) on 16 vCPUs (AMD EPYC), summing to 29 s.", "Together these used 43 vCPU-minutes."]}}